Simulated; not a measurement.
{"formula": "Tl4AgNp3S8", "space_group": "R-3m", "property": "effective masses", "method": {"name": "r²SCAN+rVV10 without spin–orbit coupling or phonons, as the bare bands' conductivity masses, averaged over each edge's carriers at 300 K", "program": "The DFT code and BoltzTraP2 26.3.1", "known_error": "Our tests don't cover masses that fail their checks, or that are from a gap under 0.1 eV."}, "notes": ["Carrier masses, by BoltzTraP2 on the DFT code's bands in r²SCAN+rVV10 without spin–orbit coupling, whose gap is 0.10 eV. They are averaged over the carriers in all of a band edge's valleys at 300 K, with one relaxation time, and over magnetic domains. The figures in these notes are only a guide, and aren't given as values.", "The calculated cell is nearly 4 copies of a smaller one. That folds the bands, so the next band can be the same one, brought from another wavevector.", "In reality an actinide's 5f bands are much changed by spin–orbit coupling and by correlation, which are left out, so the figures for any edge that is made of them are only a rough guide.", "The remaining notes are on the crystal's structure and ground state.", "A partly filled 5f shell has several states in r²SCAN, and a calculation can end in one that is up to 0.1 eV per atom above the lowest, with another gap and another ranking of the magnetic orders.", "The ground state's moments on neptunium are the spins alone, without the orbital moments that spin–orbit coupling brings. The real moments on neptunium, and their order, may be quite different, or they may vanish.", "r²SCAN puts the filled 5f levels of neptunium too high and the empty ones too low, so the real gap may be much wider than r²SCAN's.", "r²SCAN+rVV10 can choose the wrong magnetic order, or give one to a crystal that really has none."], "caution": "Some of these results are doubtful; see the notes after them.", "values": {"electron_mass_mₑ": null, "hole_mass_mₑ": null}, "structure": {"cell": {"a": 8.018, "c": 22.293}, "sites": [["Tl", "3a", 0, 0, 0], ["Tl", "9e", 0.5, 0, 0], ["Ag", "3b", 0, 0, 0.5], ["Np", "9d", 0.5, 0, 0.5], ["S", "6c", 0, 0, 0.2345], ["S", "18h", 0.1612, 0.8388, 0.0997]], "relaxed_in": "r²SCAN+rVV10", "starting_structure": "a calculated one from the Alexandria database"}, "ground_state": {"method": "r²SCAN+rVV10", "program": "dft", "energy_above_hull_meV_per_atom": 53, "magnetic_order": "ferromagnetic", "kind_of_order_is_decided_in_this_method": false}, "notes_on_the_results": {"notes": ["Electrons: 2.66 mₑ in the ab plane and 13.9 along c, with a harmonic mean of 3.64. Their density-of-states mass, that of one band with both spins which would hold as many carriers as all their valleys do, is 4.70 mₑ. At the edge's own wavevector, the next band of its spin lies 0.17 eV higher. Among the states within 0.1 eV of the edge, that vertical distance falls to zero. The other spin's edge lies about 0.89 eV higher.", "Holes: 3.78 mₑ in the ab plane and 1.28 along c, with a harmonic mean of 2.28. Their density-of-states mass, that of one band with both spins which would hold as many carriers as all their valleys do, is 3.33 mₑ. At the edge's own wavevector, the next band of its spin lies 0.27 eV lower. Among the states within 0.1 eV of the edge, that vertical distance falls to about 0.21 eV. The other spin's edge lies about 0.55 eV lower.", "With a gap under 0.1 eV the masses are unsure, since a slight error in the levels could close it, or change a light mass greatly.", "The remaining notes are on the crystal's structure and ground state.", "The magnetic order is undecided, since no other order was obtained on this structure.", "A distortion to a lower symmetry strains the crystal by up to 0.5% and shifts atoms by up to 0.06 Å, which is averaged out in the structure that is given."]}, "run_times": {"this_property": ["r²SCAN+rVV10 single point with band energies, with its SCF unconverged, 5 runs (16 atoms, 700 k-points, spin-polarised): from 18 min (bands at 261 k-points) to 24 min (bands at 320 k-points) on 16 vCPUs (Intel Xeon), summing to 1.8 h.", "r²SCAN+rVV10 single point with band energies, 5 runs (16 atoms, 700 k-points, spin-polarised): from 14 min (bands at 40 k-points) to 18 min (bands at 277 k-points) on 16 vCPUs (Intel Xeon), summing to 73 min.", "BoltzTraP2, band interpolation and Boltzmann transport (16 atoms, 9 bands, 542 irreducible k-points): 8 s on 4 vCPUs (AMD EPYC).", "Together these used 48 vCPU-hours."]}}